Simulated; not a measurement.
{"formula": "MgAl2O4", "space_group": "Pnma", "property": "Seebeck coefficient against doping and temperature", "of": {"carriers": "holes"}, "method": {"name": "Boltzmann equation at a constant relaxation time, on r²SCAN's bands with spin–orbit coupling", "program": "The DFT code and BoltzTraP2 26.3.1", "known_error": "In our only tests with gaps over 1 eV in r²SCAN, on three oxides and TiCoSb, whose gaps reach 2.2 eV, it fell short of all 14 measured coefficients, typically by a third. Our checks add no k-points between the lines that a note describes, so a value can occasionally be off by several times what they show, above all where many bands cross near an edge, as in a supercell."}, "notes": ["Each mass is that of one parabolic band with as many holes and the same conductivity or Seebeck coefficient.", "The values without an axis are for grains of all orientations side by side.", "While one sign of carrier conducts, the coefficient depends on how the relaxation time changes with energy, and not on its length. The second set of values has scattering in proportion to the density of states, which in doped crystals missed measurements by more, nearly always falling short, and sometimes had the wrong sign.", "Doping only moves the Fermi level in the static crystal's bands, which is crude at 10²¹ per cm³. Phonon drag and polarons are left out, and whether the crystal can be so doped or so heated isn't calculated.", "The remaining notes are on the crystal's structure and ground state.", "The measured crystal that matches it was made under high pressure, and may be only metastable at normal pressure.", "A real form can lie above another if it is made at high pressure or temperature. DFT can also misrank two forms, as r²SCAN puts rutile above anatase, and hcp Co above bcc.", "The gap in r²SCAN is typically 20 to 30% too narrow, by our tests."], "caution": "Some of these results are doubtful; see the notes after them.", "structure": {"cell": {"a": 8.661, "b": 2.784, "c": 9.932}, "sites": [["Mg", "4c", 0.2451, 0.25, 0.1524], ["Al", "4c", 0.0585, 0.25, 0.3834], ["Al", "4c", 0.0868, 0.25, 0.8967], ["O", "4c", 0.0883, 0.25, 0.5706], ["O", "4c", 0.2992, 0.25, 0.8315], ["O", "4c", 0.3799, 0.25, 0.5292], ["O", "4c", 0.4638, 0.25, 0.2838]], "relaxed_in": "r²SCAN", "starting_structure": "a measured one from the Crystallography Open Database"}, "values": {"net_doping_per_cm3": [1e+18, 1e+19, 1e+20, 1e+21], "seebeck_coefficient_microvolt_per_K": {"300 K": [762, 564, 366, 176], "600 K": [825, 626, 428, 230], "900 K": [856, 657, 459, 260]}, "seebeck_coefficient_with_scattering_by_density_of_states_microvolt_per_K": {"300 K": [672, 474, 284, 140], "600 K": [795, 596, 400, 213], "900 K": [839, 641, 443, 248]}, "seebeck_coefficient_by_axis_microvolt_per_K": {"a": {"300 K": [763, 565, 368, 176], "600 K": [816, 617, 419, 219], "900 K": [838, 639, 441, 241]}, "b": {"300 K": [774, 575, 377, 182], "600 K": [842, 644, 445, 248], "900 K": [881, 682, 484, 286]}, "c": {"300 K": [718, 520, 326, 156], "600 K": [822, 624, 426, 235], "900 K": [866, 668, 470, 273]}}, "conductivity_over_relaxation_time_1e18_per_ohm_m_s": {"300 K": [0.0077, 0.077, 0.77, 7.3], "600 K": [0.0067, 0.067, 0.67, 6.5], "900 K": [0.006, 0.06, 0.59, 5.8]}, "conductivity_over_relaxation_time_by_axis_1e18_per_ohm_m_s": {"a": {"300 K": [0.014, 0.14, 1.4, 13], "600 K": [0.012, 0.12, 1.2, 11], "900 K": [0.01, 0.099, 0.99, 9.5]}, "b": {"300 K": [0.0068, 0.068, 0.68, 6.7], "600 K": [0.0066, 0.066, 0.66, 6.5], "900 K": [0.0065, 0.065, 0.65, 6.4]}, "c": {"300 K": [0.0022, 0.022, 0.21, 1.7], "600 K": [0.0016, 0.016, 0.16, 1.5], "900 K": [0.0015, 0.015, 0.15, 1.4]}}, "fermi_level_below_the_valence_band_top_eV": {"300 K": [-0.16, -0.1, -0.04, 0.04], "600 K": [-0.37, -0.26, -0.14, -0.01], "900 K": [-0.61, -0.43, -0.25, -0.06]}, "conductivity_mass_in_electron_masses": {"300 K": [3.6, 3.6, 3.7, 3.9], "600 K": [4.2, 4.2, 4.2, 4.3], "900 K": [4.7, 4.7, 4.7, 4.9]}, "seebeck_mass_in_electron_masses": {"300 K": [8.0, 8.0, 8.0, 7.8], "600 K": [6.5, 6.5, 6.5, 6.2], "900 K": [5.5, 5.5, 5.5, 5.3]}, "highest_power_factor_over_relaxation_time_1e10_W_per_m_K2_s": {"300 K": 23, "600 K": 34, "900 K": 39}, "doping_at_that_power_factor_per_cm3": {"300 K": 1e+21, "600 K": 1e+21, "900 K": 1e+21}, "seebeck_coefficient_at_that_power_factor_microvolt_per_K": {"300 K": 176, "600 K": 230, "900 K": 260}, "gap_of_these_bands_eV": 6.24}, "ground_state": {"method": "r²SCAN", "program": "dft", "energy_above_hull_meV_per_atom": 90, "magnetic_order": "none"}, "notes_on_the_results": {"notes": ["The bands have a gap of 6.24 eV, against a gap of 6.24 eV without spin–orbit coupling.", "Within 0.3 eV of their top, the valence bands have maxima at Γ (one valley), at a point near k = (0, 0.15, 0.5) (2 valleys, 0.03 eV lower) and at a point near k = (0, 0.08, 0) (2 valleys, 0.10 eV lower). Here k is in the reciprocal axes of the conventional cell. Valleys with a barrier of under 15 meV between them count as one. Where two bands cross, the interpolation can make the crossing look like a valley.", "The sums count the calculated bands' states within 1.2 eV of the band edges, with BoltzTraP2's limit on the Fermi function's argument (fd._FD_XMAX) set to 60. For the second set, our script finds the mean squared velocity at each energy in bins of 0.005 meV, on up to eight randomly shifted k-meshes.", "BoltzTraP2 interpolated the bands from 351 k-points that symmetry leaves distinct, and misses further points near the edges by about 1 meV. The crystal's lattice planes lie up to 9.9 Å apart, so each k-point near a band edge was put on a line of 12 across the zone, at right angles to those planes. As a check, the sums were repeated with lines of half as many, and with a Fourier series that is smoother from one line to the next, each time with other random shifts. That changes the given tables of Seebeck coefficients and conductivities by 3% or less, with a coefficient's size taken as at least 86 μV/K and at most 500.", "The highest power factor is sought among the dopings of 10¹⁷ to 10²¹ per cm³ that give the coefficient the carriers' own sign, and leave the Fermi level within 0.5 eV of the gap. At 300, 600 and 900 K it is still rising at one of those limits.", "The remaining notes are on the crystal's structure and ground state.", "The crystal lies 90 meV per atom above another structure of this formula, a measured one (COD 9005807) in space group Fd-3m."]}, "run_times": {"this_property": ["r²SCAN+SOC single point with band energies, 4 runs (28 atoms, 40 k-points): from 23 s (bands at 33 k-points) to 2.5 min (bands at 222 k-points) on 16 vCPUs, summing to 4.1 min.", "BoltzTraP2, band interpolation and Boltzmann transport, 3 runs (28 atoms, 19 bands): from 19 s (351 irreducible k-points) to 22 s (231 irreducible k-points) on 4 vCPUs (AMD EPYC), summing to 61 s.", "BoltzTraP2, band interpolation and search for valleys (28 atoms, 19 bands, 135 irreducible k-points): 3 s on 4 vCPUs (AMD EPYC).", "Together these used 70 vCPU-minutes."]}}